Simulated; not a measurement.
{"formula": "LiYF4", "space_group": "I4_1/a", "property": "sound speeds, the Debye temperature, and rough estimates of the thermal conductivity", "method": {"name": "Christoffel's equation for sound, starting from the crystal as relaxed in PBE", "program": "dft", "run_in": "PBE", "by_quantity": ["Debye temperature, longitudinal speed of sound, transverse speed of sound: PBE, from the elastic constants"], "in_general": "The elastic constants, from strained cells in the ground state's own method, give the speeds and the Debye temperature. Cahill's model gives the conductivity of a glass, and Slack's formula a rough one for the crystal, with no scattering calculated and the anharmonicity guessed from Poisson's ratio. In our test on 51 measured crystals, with r²SCAN's elastic constants, Slack's was typically off by a factor of 2.6, either way. The ground state's own program gives the stresses. Our own scripts fit the elastic constants to them, and apply the published formulas."}, "values": {"longitudinal_sound_speed_of_a_polycrystal_in_km/s": 5.61, "shear_sound_speed_of_a_polycrystal_in_km/s": 2.91, "Debye_mean_of_the_sound_speeds_in_km/s": 3.23, "highest_sound_speed_in_any_direction_in_km/s": 6.23, "lowest_sound_speed_in_any_direction_in_km/s": 2.14, "acoustic_impedance_of_a_polycrystal_in_MRayl": 21.6, "Debye_temperature_from_the_elastic_constants_in_K": 417, "least_lattice_thermal_conductivity_at_300_K_by_Cahill's_model_in_W/(m_K)": 1.04, "lattice_thermal_conductivity_at_300_K_by_Slack's_formula_in_W/(m_K)": 2.6}, "structure": {"origin_choice": 2, "cell": {"a": 5.231, "c": 10.822}, "sites": [["Li", "4a", 0, 0.25, 0.125], ["Y", "4b", 0, 0.25, 0.625], ["F", "16f", 0.1656, 0.0325, 0.7944]], "relaxed_in": "PBE", "starting_structure": "a measured one from the Crystallography Open Database"}, "notes_on_the_results": {"notes": ["Sound, from the elastic constants by the DFT code's PBE: in a polycrystal 5.61 km/s lengthwise and 2.91 in shear, from a bulk modulus of 77.9 GPa, a shear modulus of 32.6 GPa and a density of 3.85 g/cm³. Its acoustic impedance is 21.6 MRayl.", "The three waves' speeds in km/s are 5.53, 3.08 and 2.44 along a; 6.23, 3.08 and 3.08 along c. Over all directions they range from 2.14 to 6.23.", "Debye temperature: 417 K, from a mean speed of 3.23 km/s, which is over the single crystal's directions and weights the slowest waves most.", "Cahill's model gives 1.04 W/(m K) at 300 K for the conductivity that its lattice would have as a glass, which is roughly the least that it could have.", "Slack's formula gives 2.6 W/(m K) at 300 K, for 12 atoms in the primitive cell and a Grüneisen parameter of 1.88, which is only guessed from Poisson's ratio, 0.32. No scattering of phonons was calculated."]}, "run_times": {"this_calculation": ["PBE relaxation in a fixed cell for the elastic constants, 3 runs (12 atoms, 128 k-points): from 8 s (2 steps) to 68 s (5 steps) on 4 vCPUs (Intel Xeon), summing to 1.9 min.", "PBE relaxation in a fixed cell for the elastic constants, 2 runs (12 atoms, 128 k-points, 6 steps): 13 to 29 s each on 16 vCPUs (Intel Xeon).", "Together these used 19 vCPU-minutes."]}}